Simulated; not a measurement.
{"formula": "Na2Sr2Zn", "space_group": "I4/mmm", "property": "electric field gradients and quadrupole couplings", "method": {"name": "r²SCAN", "program": "dft", "known_error": "In our tests on 74 crystals, 83 quadrupole couplings of various elements lay typically 10% from the measured ones, and within 25% four times in five, though small ones can be far off."}, "notes": ["The gradients are for atoms at rest. Vzz is the tensor's principal value of largest size. A coupling is the size of eQVzz/h, for the isotope's tabulated quadrupole moment Q (Stone, IAEA, INDC(NDS)-0833, 2021)."], "caution": "Some of these results are doubtful; see the notes after them.", "structure": {"cell": {"a": 3.954, "c": 23.953}, "sites": [["Na", "4e", 0, 0, 0.1998], ["Sr", "4e", 0, 0, 0.4226], ["Zn", "2a", 0, 0, 0]], "relaxed_in": "r²SCAN", "starting_structure": "a calculated one from the Alexandria database"}, "values": {"sites": {"Na": {"Vzz_1e21_V_per_m2": -0.17, "asymmetry": 0.0, "Vzz_axis": "along c", "isotope": "23Na", "quadrupole_coupling_size_MHz": 0.42, "highest_NQR_line_MHz": 0.21}, "Sr": {"Vzz_1e21_V_per_m2": 1.71, "asymmetry": 0.0, "isotope": "87Sr", "quadrupole_coupling_size_MHz": 12.6, "highest_NQR_line_MHz": 2.11}, "Zn": {"Vzz_1e21_V_per_m2": null}}}, "ground_state": {"method": "r²SCAN", "program": "dft", "energy_above_hull_meV_per_atom": 5, "magnetic_order": "none"}, "notes_on_the_results": {"notes": ["In 10²¹ V/m², Vzz comes out as +0.35 (asymmetry 0.00) at Zn. That isn't given as a value, since it changes much with the k-points.", "At Sr, a coarser mesh of k-points may change the gradient by up to a quarter, or by 0.04 × 10²¹ V/m² where it is small."]}, "run_times": {"this_property": ["r²SCAN single point with electric field gradients (5 atoms, 2,304 k-points): 30 s on 16 vCPUs (Intel Xeon).", "r²SCAN single point with electric field gradients (5 atoms, 1,024 k-points): 20 s on 4 vCPUs (Intel Xeon).", "Together these used 9.3 vCPU-minutes."]}}